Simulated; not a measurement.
{"series": "CC(O)O* → CO2* + C*, on the clean faces of conductors", "what_changes": "the face", "about": "These values are gathered from the members' own records, and the series may have further members that aren't given here. A pair of members is compared in the methods that have both. The methods disagree on it if two put it in opposite orders, each by more than any stated margin, and it's otherwise too close to tell if one is within that margin. Signs are counted likewise. A percentage is null where the mean size is within the margin. Agreement between methods doesn't show that they're right.", "quantities": [{"quantity": "the reaction's energy, in eV", "methods_and_checks": ["Plane-wave PAW DFT. rev-vdW-DF2 made the structures and vibrations, from starts that learned potentials proposed, and r²SCAN+rVV10, optB88-vdW and RPBE are single points on those structures. optB88-vdW is close kin to rev-vdW-DF2, so their agreement shows little, and RPBE has no dispersion, so it binds large fragments too weakly. A star marks what is adsorbed. Each fragment is alone in its cell on a clean face, where a film that grows is crowded and rough. Energies are electronic, with no zero-point energy unless they say so. Against 9 binding energies of H, O and small molecules on Ru, Rh and Ir, derived from measurements, the mean absolute error was 0.33 eV (29% of the mean size) in rev-vdW-DF2, 0.49 (43%) in r²SCAN+rVV10, 0.33 (29%) in optB88-vdW and 0.29 (25%) in RPBE. In rev-vdW-DF2, all of them were too strong. RPBE's error is mostly that of NH₃ and two alkanes, which it binds too weakly or not at all. In rev-vdW-DF2, 7 differences between them of over 0.2 eV (0.61 on average) were 25% off, and 100% had the right sign. So rev-vdW-DF2 missed our pass mark (0.2 eV and 25%, with differences under 50% off and 85% right in sign). Trends between faces are barely tested. No measured case had a halogen, a precursor or a large ligand, or was on Mo or a compound. No measured case had B, Si, P, a bare cluster or a C–C scission, and the error in an energy of formation grows with each atom."], "members": [{"member": "Cu(111)", "rev-vdW-DF2": 0.43, "r²SCAN+rVV10": 0.47, "optB88-vdW": 0.41, "RPBE": 0.1}, {"member": "Ir(100)", "rev-vdW-DF2": -0.49, "r²SCAN+rVV10": -0.72, "optB88-vdW": -0.42, "RPBE": -0.15}, {"member": "Ir(111)", "rev-vdW-DF2": -0.21, "r²SCAN+rVV10": -0.23, "optB88-vdW": -0.26, "RPBE": -0.51}, {"member": "Ir(211)", "rev-vdW-DF2": -0.03, "r²SCAN+rVV10": -0.02, "optB88-vdW": -0.07, "RPBE": -0.29}, {"member": "Mo(110)", "rev-vdW-DF2": -0.49, "r²SCAN+rVV10": -0.52, "optB88-vdW": -0.47, "RPBE": -0.41}, {"member": "Mo(321)", "rev-vdW-DF2": 0.05, "r²SCAN+rVV10": 0.02, "optB88-vdW": 0.05, "RPBE": 0.08}, {"member": "Pt(111)", "rev-vdW-DF2": -0.65, "r²SCAN+rVV10": -0.71, "optB88-vdW": -0.7, "RPBE": -0.91}, {"member": "Rh(100)", "rev-vdW-DF2": -0.92, "r²SCAN+rVV10": -1.19, "optB88-vdW": -0.84, "RPBE": -0.54}, {"member": "Rh(211)", "rev-vdW-DF2": -0.37, "r²SCAN+rVV10": -0.57, "optB88-vdW": -0.23, "RPBE": -0.03}, {"member": "Ru(0001)", "rev-vdW-DF2": -0.34, "r²SCAN+rVV10": -0.5, "optB88-vdW": -0.28, "RPBE": -0.05}, {"member": "Ru(10-15)", "rev-vdW-DF2": 0.08, "r²SCAN+rVV10": 0.0, "optB88-vdW": 0.14, "RPBE": 0.22}], "agreement": {"margin": 0.05, "all methods but RPBE": {"on_each_member's_sign": {"agree": 8, "disagree": 0, "too_close_to_tell": 3}, "on_each_pair's_order": {"agree": 45, "disagree": 0, "too_close_to_tell": 10}}, "all methods": {"on_each_member's_sign": {"agree": 6, "disagree": 0, "too_close_to_tell": 5}, "on_each_pair's_order": {"agree": 36, "disagree": 10, "too_close_to_tell": 9}}, "r²SCAN+rVV10 against rev-vdW-DF2": {"on_each_member's_sign": {"agree": 8, "disagree": 0, "too_close_to_tell": 3}, "on_each_pair's_order": {"agree": 47, "disagree": 0, "too_close_to_tell": 8}, "mean_difference": -0.0936, "mean_absolute_difference_as_percent_of_the_mean_size": 27.8, "mean_absolute_difference_in_changes_between_members_as_percent_of_their_mean_size": 27.2}, "optB88-vdW against rev-vdW-DF2": {"on_each_member's_sign": {"agree": 9, "disagree": 0, "too_close_to_tell": 2}, "on_each_pair's_order": {"agree": 50, "disagree": 0, "too_close_to_tell": 5}, "mean_difference": 0.0245, "mean_absolute_difference_as_percent_of_the_mean_size": 14.5, "mean_absolute_difference_in_changes_between_members_as_percent_of_their_mean_size": 16.3}, "RPBE against rev-vdW-DF2": {"on_each_member's_sign": {"agree": 7, "disagree": 0, "too_close_to_tell": 4}, "on_each_pair's_order": {"agree": 41, "disagree": 9, "too_close_to_tell": 5}, "mean_difference": 0.0409, "mean_absolute_difference_as_percent_of_the_mean_size": 67.7, "mean_absolute_difference_in_changes_between_members_as_percent_of_their_mean_size": 73.7}}}, {"quantity": "the barrier, as the rise from the reactants to the highest of them, the top and the products, in eV", "methods_and_checks": ["Plane-wave PAW DFT. rev-vdW-DF2 made the structures and vibrations, from starts that learned potentials proposed, and r²SCAN+rVV10, optB88-vdW and RPBE are single points on those structures. optB88-vdW is close kin to rev-vdW-DF2, so their agreement shows little, and RPBE has no dispersion, so it binds large fragments too weakly. A star marks what is adsorbed. Each fragment is alone in its cell on a clean face, where a film that grows is crowded and rough. Energies are electronic, with no zero-point energy unless they say so. Against 15 barriers of small molecules on Ru, Rh, Ir and NiAl, derived from measurements (three are those of functionals that match molecular beams, one of them RPBE), the mean absolute error was 0.41 eV (46% of the mean size) in rev-vdW-DF2, 0.50 (55%) in r²SCAN+rVV10, 0.35 (39%) in optB88-vdW and 0.16 (18%) in RPBE. On average rev-vdW-DF2 put the 7 from the gas 0.56 eV (77%) too low, the 5 splittings on the surface 0.29 eV (31%) too low and the 3 recombinations 0.28 eV (22%) too high. In rev-vdW-DF2, 29 differences between them of over 0.2 eV (0.87 on average) were 58% off, and 86% had the right sign. So rev-vdW-DF2 missed our pass mark (0.2 eV and 25%, with differences under 50% off and 85% right in sign). RPBE met it. Trends between faces are barely tested. No measured case had a halogen, a precursor or a large ligand, or was on Mo or a silicide. No measured case had B, Si, P, a bare cluster or a C–C scission, and the error in an energy of formation grows with each atom."], "members": [{"member": "Cu(111)", "rev-vdW-DF2": 0.76, "r²SCAN+rVV10": 0.78, "optB88-vdW": 0.75, "RPBE": 0.69}, {"member": "Ir(100)", "rev-vdW-DF2": 0.61, "r²SCAN+rVV10": 0.63, "optB88-vdW": 0.59, "RPBE": 0.55}, {"member": "Ir(111)", "rev-vdW-DF2": 0.53, "r²SCAN+rVV10": 0.52, "optB88-vdW": 0.51, "RPBE": 0.56}, {"member": "Ir(211)", "rev-vdW-DF2": 1.07, "r²SCAN+rVV10": 1.13, "optB88-vdW": 1.07, "RPBE": 0.93}, {"member": "Mo(110)", "rev-vdW-DF2": 1.01, "r²SCAN+rVV10": 1.17, "optB88-vdW": 1.01, "RPBE": 0.83}, {"member": "Mo(321)", "note": "On a rigid slab the saddle has no imaginary mode, so its lowest one is left out of the rates. ", "rev-vdW-DF2": 0.93, "r²SCAN+rVV10": 1.0, "optB88-vdW": 0.93, "RPBE": 0.91}, {"member": "Pt(111)", "rev-vdW-DF2": 0.47, "r²SCAN+rVV10": 0.58, "optB88-vdW": 0.43, "RPBE": 0.25}, {"member": "Rh(100)", "rev-vdW-DF2": 0.37, "r²SCAN+rVV10": 0.37, "optB88-vdW": 0.37, "RPBE": 0.34}, {"member": "Rh(211)", "rev-vdW-DF2": 0.88, "r²SCAN+rVV10": 0.93, "optB88-vdW": 0.89, "RPBE": 0.77}, {"member": "Ru(0001)", "rev-vdW-DF2": 0.46, "r²SCAN+rVV10": 0.46, "optB88-vdW": 0.45, "RPBE": 0.49}, {"member": "Ru(10-15)", "rev-vdW-DF2": 1.09, "r²SCAN+rVV10": 1.11, "optB88-vdW": 1.08, "RPBE": 0.98}], "agreement": {"margin": 0.05, "all methods but RPBE": {"on_each_member's_sign": {"agree": 11, "disagree": 0}, "on_each_pair's_order": {"agree": 48, "disagree": 2, "too_close_to_tell": 5}}, "all methods": {"on_each_member's_sign": {"agree": 11, "disagree": 0}, "on_each_pair's_order": {"agree": 44, "disagree": 5, "too_close_to_tell": 6}}, "r²SCAN+rVV10 against rev-vdW-DF2": {"on_each_member's_sign": {"agree": 11, "disagree": 0}, "on_each_pair's_order": {"agree": 48, "disagree": 2, "too_close_to_tell": 5}, "mean_difference": 0.0455, "mean_absolute_difference_as_percent_of_the_mean_size": 6.4, "mean_absolute_difference_in_changes_between_members_as_percent_of_their_mean_size": 18.4}, "optB88-vdW against rev-vdW-DF2": {"on_each_member's_sign": {"agree": 11, "disagree": 0}, "on_each_pair's_order": {"agree": 52, "disagree": 0, "too_close_to_tell": 3}, "mean_difference": -0.00909, "mean_absolute_difference_as_percent_of_the_mean_size": 1.5, "mean_absolute_difference_in_changes_between_members_as_percent_of_their_mean_size": 4.8}, "RPBE against rev-vdW-DF2": {"on_each_member's_sign": {"agree": 11, "disagree": 0}, "on_each_pair's_order": {"agree": 48, "disagree": 2, "too_close_to_tell": 5}, "mean_difference": -0.08, "mean_absolute_difference_as_percent_of_the_mean_size": 12.2, "mean_absolute_difference_in_changes_between_members_as_percent_of_their_mean_size": 30.5}}}]}